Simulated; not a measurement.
{"formula": "Mg3In2Sn6", "space_group": "P-1", "property": "plasma frequency and Fermi velocity", "method": {"name": "r²SCAN", "program": "The DFT code and BoltzTraP2 26.3.1", "known_error": "In our tests on 28 metals, its plasma frequencies missed the measured ones by 13% in the median and were mostly too high, most of all in the magnets Fe and FeSn, at 1.7 and 2.6 times the measured."}, "notes": ["The sums over the Fermi surface are at 300 K, without spin–orbit coupling. The plasma frequency is Drude's, unscreened. All electrons are taken to have one mean free path λ, which isn't calculated. Correlations that make electrons heavier are left out.", "The remaining notes are on the crystal's structure and ground state.", "r²SCAN puts grey tin, the reference for Sn, about 0.1 eV per atom too far below white tin, the metal (against the real difference in Mehl et al., arXiv:2010.07168). So a metal's formation energy can be about 0.1 eV too high for each Sn atom, as our fit to measured intermetallics also finds, with a wide scatter. That changes its energy above the hull only where elemental Sn is a competing phase."], "caution": "Some of these results are doubtful; see the notes after them.", "values": {"plasma_frequency_eV": 5.83, "rms_fermi_velocity_1e5_m_per_s": 8.79, "resistivity_times_mean_free_path_1e-16_ohm_m2": 13.5, "lowest_plasma_frequency_eV": 5.07, "highest_plasma_frequency_eV": 6.38, "resistivity_times_mean_free_path_along_best_axis_1e-16_ohm_m2": 11.6, "resistivity_times_mean_free_path_along_worst_axis_1e-16_ohm_m2": 17.4}, "structure": {"cell": {"a": 5.666, "b": 5.734, "c": 8.952, "alpha": 99.82, "beta": 87.08, "gamma": 101.35}, "sites": [["Mg", "1a", 0, 0, 0], ["Mg", "2i", 0.1989, 0.097, 0.3751], ["In", "2i", 0.1556, 0.5583, 0.1605], ["Sn", "2i", 0.2628, 0.6476, 0.524], ["Sn", "2i", 0.2999, 0.191, 0.7215], ["Sn", "2i", 0.4309, 0.7667, 0.8685]], "relaxed_in": "r²SCAN", "starting_structure": "a calculated one from the Alexandria database"}, "ground_state": {"method": "r²SCAN", "program": "dft", "energy_above_hull_meV_per_atom": 153, "magnetic_order": "none"}, "notes_on_the_results": {"notes": ["The plasma frequency is 6.38 eV at 8° from b, 5.96 at 9° from the normal to the bc plane and 5.07 at 9° from c, with a root mean square of 5.83. On their own k-mesh, these sums have 0.43 states per eV and atom at the Fermi level.", "The resistivity times λ is 11.6 × 10⁻¹⁶ Ω m² at 5° from b, 12.8 at 6° from the normal to the bc plane and 17.4 at 8° from c, with a harmonic mean of 13.5.", "A check of the slopes at some points suggests that the interpolation makes the plasma frequency about 5% too low.", "The remaining notes are on the crystal's structure and ground state.", "The crystal's relaxation moved far from the starting structure."]}, "run_times": {"this_property": ["r²SCAN single point with band energies, 14 runs (11 atoms, 168 k-points): from 14 s (bands at 146 k-points) to 70 s (bands at 1,796 k-points) on 16 vCPUs (AMD EPYC), summing to 9.9 min.", "BoltzTraP2, band interpolation and Boltzmann transport, 4 runs (11 atoms, 9 bands): from 6 s (146 irreducible k-points) to 45 s (3,060 irreducible k-points) on 4 vCPUs (Intel Xeon), summing to 73 s.", "BoltzTraP2, band interpolation and Boltzmann transport (11 atoms, 9 bands, 8,977 irreducible k-points): 3.2 min on 32 vCPUs (AMD EPYC).", "Together these used 4.4 vCPU-hours."]}}